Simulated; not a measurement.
{"formula": "CuHg2TeO6", "space_group": "C2/m", "property": "magnetic ground state among collinear orders", "method": {"name": "r²SCAN", "program": "dft", "known_error": "On insulators without a U in our tests, it told rightly whether a magnet has a net moment or is an antiferromagnet in 124 of 135, missed measured ordered moments by 0.4 μB on average, and gave an order to 9 of 22 that really have none. Its competing phases and elements may have used any of our builds. Put on one zero, their energies agreed within 0.13 meV per atom in nine of ten, but about one magnetic run in fifty ended in another state."}, "notes": ["The moments are spins alone, and a site's is that within a sphere whose radius is about 0.4 of its atom's shortest bond.", "A label such as O2 counts that element's sites, in the structure's order.", "The values with spin–orbit coupling rest on a further run, with no atom moved and the spins started along c. All the others leave it out.", "r²SCAN binds monovalent Cu in oxides too weakly against divalent Cu and the metal, by about 0.1 eV for each Cu atom in our test against measurement. So it makes Cu₂O unstable against CuO and Cu, though the real one is stable."], "caution": "Some of these results are doubtful; see the notes after them.", "values": {"magnetic_order": "antiferromagnetic", "kind_of_order_is_decided_in_this_method": true, "net_moment_μB_per_formula_unit": 0.0, "site_moments_μB": {"Cu": [0.64, -0.64], "O2": [0.06, -0.06]}, "with_spin_orbit": {"sizes_of_spin_moments_μB": {"Cu": 0.64}}, "without_it_on_the_same_k_points": {"sizes_of_spin_moments_μB": {"Cu": 0.64}}, "list_of_orders": [{"order": "the ground state's order (spins opposed in all of the Cu–Cu pairs at 5.14 Å, all at 5.39 Å and half at 5.81 Å)", "energy_meV_per_magnetic_atom": -15.5}, {"order": "spins opposed in none of the Cu–Cu pairs at 5.14 Å, all at 5.39 Å and half at 5.81 Å", "energy_meV_per_magnetic_atom": -14.3}, {"order": "spins opposed in all of the Cu–Cu pairs at 5.14 Å, none at 5.39 Å and all at 5.81 Å", "energy_meV_per_magnetic_atom": -1.0}, {"order": "parallel spins", "energy_meV_per_magnetic_atom": 0}]}, "structure": {"cell": {"a": 10.298, "b": 5.385, "c": 5.14, "beta": 119.03}, "sites": [["Cu", "2a", 0, 0, 0], ["Hg", "4i", 0.2377, 0, 0.7155], ["Te", "2d", 0, 0.5, 0.5], ["O", "4i", 0.3008, 0, 0.1794], ["O", "8j", 0.0682, 0.2467, 0.3186]], "relaxed_in": "r²SCAN", "starting_structure": "a calculated one from the Alexandria database"}, "ground_state": {"method": "r²SCAN", "program": "dft", "energy_above_hull_meV_per_atom": 47}, "notes_on_the_results": {"notes": ["By their coarse meshes of k-points, the list's energies can be several meV off.", "Spins are opposed in all of the Cu–Cu pairs at 5.14 Å and in all at 5.39 Å. The spins form alternating (1 1 −1) layers, 3.7 Å apart.", "This is the lowest state found from seven collinear starts. The list's distances and energies, per Cu, are from rougher runs with fewer k-points, on the structure relaxed from parallel spins. With the full k-points, and relaxed only where that promised a gain, this state lies 15.5 meV per Cu below parallel spins. Relaxing this order promised next to no gain, so its structure is the one to which the parallel start relaxed. The list leaves out further states, from +0.1 up.", "Without a U, the gap in r²SCAN of a compound with moments on an open d shell can be several times too narrow."]}}